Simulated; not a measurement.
{"material": "amorphous Al₆₄Hf₃₆ oxide", "family": "amorphous high-κ oxides", "design": {"base": "Hf", "second": "Al", "second_percent": 64, "third": null, "third_percent": 0, "fourth": null, "fourth_percent": 0, "nitrogen": 0}, "nominal_atomic_percent": {"Al": 23.88, "Hf": 13.43, "O": 62.69}, "method": "One cell of this glass, which learned potentials quenched from the melt and DFT then relaxed. One cell's values scatter about the glass's. Springs kept the hot anions from pairing. So fast a quench leaves more disorder than a real glass has, and the composition may really crystallise or unmix. VASP then calculated the cells in r²SCAN+rVV10 at one k-point, without spin. A cell counts as relaxed if no force is over 0.15 eV/Å. A learned potential proposes how the ions follow a strain or a field, and directions in which it slides are pinned. That can leave one cell's modulus a fifth too high. The moduli are Voigt's averages, an upper bound. Neighbours are counted within 1.32 times the cation's usual distance to its three nearest anions, and their means are over the cations. The mean bond length averages each kind of bond's median. The formation energy is from the elements' crystals and molecules, whose runs had their own cutoff and k-meshes, with no correction. The electrons' responses are plain r²SCAN's. The spectrum is of independent electrons on a finer mesh, with the empty bands raised by HSE06's shift. Tauc's line is fitted where α is 30,000 to 200,000 per cm, and no gap is given where it ends well below the cells' lowest transitions. The index is at 633 nm, from ε∞ in a finite field, with that spectrum's dispersion.", "check_against_measurements": {"summary": "Against measurements on dense films and bulk glasses of oxides and oxynitrides, this method's mean error, and its root-mean-square error in a change, were: density 1% low and 5% (45 cases); Young's modulus 18% low and 21% (29 cases); index 1% high and 3% (34 cases); dielectric constant κ 3% low and 37% (76 cases); Tauc gap 13% low and 23% (31 cases, and 1 with no value). Over amorphous materials of all sorts, they were 1% high and 2% for 50 bond lengths, and 1% high and 13% for 53 coordination numbers. No formation energy or thermal conductivity was compared.", "properties": {"density": {"bar": "met", "least_change_taken_as_resolved": "12%"}, "Young's modulus": {"bar": "missed, with an error in a change of 21% (23% among films), against a bar of 11% and 64% for predicting no change", "least_change_taken_as_resolved": "26%"}, "refractive index": {"bar": "missed, with an error in a change of 4.1% among films, against a bar of 3.5% and 19% for predicting no change", "least_change_taken_as_resolved": "7%"}, "dielectric constant κ": {"bar": "missed, with an error in a change of 37% (45% among films), against a bar of 15% and 90% for predicting no change", "least_change_taken_as_resolved": "57%"}, "Tauc gap": {"bar": "missed, with an error in a change of 23%, against a bar of 9% and 39% for predicting no change", "least_change_taken_as_resolved": "26%"}, "mean bond length": {"bar": "missed, with an error in a change of 2.7% among films, against a bar of 2% and 22% for predicting no change", "least_change_taken_as_resolved": "4%"}, "mean coordination number": {"bar": "missed, with an error in a change of 13% (15% among films), against a bar of 10% and 69% for predicting no change", "least_change_taken_as_resolved": "17%"}}}, "atoms_in_the_cell": {"Al": 24, "Hf": 14, "O": 64}, "density_g_per_cm3": 5.95, "youngs_modulus_gpa": 153.316, "mean_coordination": 5.184, "mean_bond_length_angstrom": 1.939, "formation_energy_ev_per_atom": -3.433, "static_dielectric_constant": 11.288, "refractive_index": 1.851, "tauc_gap_ev": 6.019, "bulk_modulus_gpa": 113.231, "shear_modulus_gpa": 60.155, "electronic_dielectric_constant": 3.355, "hse06_gap_between_levels_at_gamma_ev": 5.6, "failures": [], "structure_from_the_learned_potential": {"cubic_cell_side_angstrom": 10.54, "positions_angstrom": {"Al": [[0.296, 7.5, 3.443], [5.418, 9.855, 1.563], [7.527, 7.767, 0.2], [3.696, 1.056, 9.986], [8.787, 2.848, 3.135], [4.431, 8.276, 4.25], [6.928, 4.485, 6.524], [9.251, 3.135, 8.035], [10.529, 8.089, 7.486], [5.683, 5.563, 3.657], [3.851, 1.397, 6.832], [6.28, 5.554, 9.705], [3.29, 7.62, 7.068], [7.852, 6.806, 7.635], [0.488, 1.555, 0.582], [3.185, 2.5, 4.097], [9.948, 5.905, 9.808], [5.964, 2.684, 8.903], [9.647, 8.772, 1.11], [1.656, 8.044, 9.982], [0.719, 1.647, 3.418], [2.678, 3.618, 10.336], [8.168, 5.183, 1.858], [4.301, 4.33, 6.481]], "Hf": [[4.932, 8.408, 9.444], [0.699, 0.361, 8.333], [4.003, 6.226, 1.329], [7.821, 0.531, 9.496], [6.148, 0.876, 4.141], [5.671, 2.791, 1.413], [6.478, 9.549, 6.776], [0.729, 4.442, 1.925], [8.03, 7.719, 4.562], [9.11, 1.04, 5.658], [2.419, 9.584, 1.942], [1.52, 5.282, 7.843], [9.701, 4.798, 5.254], [1.627, 9.932, 5.309]], "O": [[2.636, 4.922, 0.99], [7.174, 6.001, 0.631], [1.467, 7.28, 7.013], [7.508, 3.474, 2.022], [10.223, 4.422, 8.69], [1.557, 8.761, 3.56], [3.015, 8.366, 8.79], [9.412, 4.606, 3.218], [5.047, 8.137, 7.395], [10.023, 2.655, 4.57], [7.927, 5.918, 5.872], [1.068, 6.224, 2.627], [4.332, 9.549, 2.981], [1.794, 3.193, 3.261], [6.185, 9.924, 8.818], [1.078, 3.164, 0.308], [5.635, 3.449, 7.291], [7.082, 5.282, 8.136], [0.019, 9.67, 6.584], [1.445, 0.756, 1.884], [1.949, 0.892, 9.781], [4.721, 6.385, 9.983], [8.225, 9.562, 0.381], [10.023, 2.152, 2.077], [9.888, 0.943, 9.886], [6.232, 1.487, 10.368], [5.944, 8.355, 0.878], [6.921, 7.469, 9.112], [5.143, 4.683, 2.208], [5.724, 3.93, 10.141], [8.016, 0.325, 7.412], [0.829, 4.606, 6.135], [0.449, 8.993, 8.942], [6.352, 0.634, 2.181], [9.63, 4.952, 0.785], [6.051, 8.282, 4.868], [4.382, 6.778, 3.339], [10.482, 0.266, 4.368], [2.383, 0.926, 4.28], [4.777, 2.278, 3.384], [7.81, 2.537, 8.845], [2.994, 7.904, 0.829], [7.662, 10.163, 4.917], [9.272, 7.346, 0.179], [5.15, 0.496, 5.929], [10.218, 1.797, 7.308], [2.739, 3.931, 8.642], [1.141, 6.375, 9.657], [8.021, 8.25, 6.619], [9.984, 6.929, 4.884], [7.649, 2.099, 4.356], [0.815, 8.941, 0.87], [2.349, 0.436, 6.987], [4.116, 10.165, 0.376], [9.333, 8.306, 2.826], [9.53, 6.784, 8.138], [3.779, 2.434, 0.53], [7.306, 6.224, 3.275], [3.485, 2.88, 5.824], [5.573, 4.834, 5.258], [8.477, 3.564, 6.454], [4.456, 1.567, 8.481], [3.473, 5.798, 6.947], [3.251, 8.596, 5.521]]}}, "structure_relaxed_by_dft": {"cubic_cell_side_angstrom": 10.519, "positions_angstrom": {"Al": [[0.313, 7.469, 3.441], [5.424, 9.84, 1.559], [7.511, 7.746, 0.199], [3.69, 1.052, 9.975], [8.77, 2.842, 3.13], [4.43, 8.266, 4.251], [6.903, 4.473, 6.509], [9.232, 3.124, 8.018], [10.461, 8.08, 7.438], [5.661, 5.553, 3.654], [3.848, 1.384, 6.823], [6.261, 5.54, 9.686], [3.274, 7.621, 7.053], [7.834, 6.784, 7.619], [0.499, 1.544, 0.566], [3.178, 2.498, 4.096], [9.928, 5.892, 9.79], [5.951, 2.673, 8.889], [9.627, 8.763, 1.108], [1.642, 8.038, 9.955], [0.724, 1.644, 3.408], [2.678, 3.616, 10.29], [8.149, 5.175, 1.857], [4.271, 4.318, 6.499]], "Hf": [[4.909, 8.386, 9.438], [0.695, 0.354, 8.312], [3.984, 6.217, 1.334], [7.794, 0.527, 9.475], [6.137, 0.864, 4.133], [5.659, 2.778, 1.418], [6.464, 9.52, 6.768], [0.734, 4.418, 1.9], [8.022, 7.712, 4.55], [9.099, 1.03, 5.647], [2.427, 9.572, 1.944], [1.509, 5.299, 7.82], [9.676, 4.781, 5.244], [1.622, 9.91, 5.3]], "O": [[2.626, 4.907, 0.972], [7.156, 5.986, 0.63], [1.446, 7.288, 6.983], [7.491, 3.467, 2.021], [10.207, 4.411, 8.669], [1.565, 8.734, 3.557], [2.996, 8.36, 8.764], [9.386, 4.603, 3.214], [5.034, 8.113, 7.387], [10.009, 2.651, 4.561], [7.902, 5.908, 5.861], [1.092, 6.209, 2.609], [4.35, 9.545, 2.993], [1.792, 3.191, 3.253], [6.176, 9.893, 8.81], [1.078, 3.156, 0.279], [5.62, 3.435, 7.281], [7.066, 5.261, 8.122], [10.516, 9.671, 6.555], [1.449, 0.761, 1.877], [1.945, 0.88, 9.767], [4.701, 6.366, 9.962], [8.197, 9.541, 0.387], [10.015, 2.164, 2.064], [9.866, 0.931, 9.864], [6.212, 1.475, 10.353], [5.927, 8.327, 0.885], [6.905, 7.448, 9.088], [5.118, 4.672, 2.207], [5.709, 3.919, 10.125], [7.989, 0.33, 7.388], [0.834, 4.602, 6.113], [0.427, 8.965, 8.907], [6.358, 0.641, 2.176], [9.609, 4.942, 0.78], [6.046, 8.249, 4.885], [4.369, 6.773, 3.34], [10.468, 0.27, 4.343], [2.39, 0.917, 4.264], [4.771, 2.266, 3.38], [7.794, 2.523, 8.826], [2.989, 7.903, 0.814], [7.652, 10.123, 4.893], [9.255, 7.336, 0.177], [5.148, 0.488, 5.926], [10.202, 1.795, 7.287], [2.754, 3.938, 8.594], [1.142, 6.362, 9.64], [8.044, 8.24, 6.62], [9.971, 6.913, 4.884], [7.636, 2.091, 4.347], [0.816, 8.943, 0.861], [2.347, 0.428, 6.976], [4.11, 10.147, 0.391], [9.322, 8.28, 2.823], [9.514, 6.751, 8.124], [3.766, 2.434, 0.533], [7.284, 6.214, 3.268], [3.472, 2.865, 5.826], [5.546, 4.823, 5.257], [8.452, 3.547, 6.439], [4.447, 1.557, 8.471], [3.46, 5.808, 6.928], [3.254, 8.595, 5.513]]}}, "run_times": ["melt and quench on the learned potential PET-MAD-S 1.6, 6 runs (99 to 102 atoms): 6,459 to 9,044 s each on 4 vCPUs (AMD EPYC).", "r²SCAN+rVV10 relaxation in VASP, 6 runs (99 to 102 atoms): 198 to 369 s each on 16 vCPUs (AMD EPYC, Intel Xeon).", "r²SCAN response to a field in VASP, 4 runs (99 to 102 atoms): 593 to 1,551 s each on 16 vCPUs (AMD EPYC, Intel Xeon).", "r²SCAN+rVV10 force constants in VASP, 4 runs (99 to 102 atoms): 431 to 593 s each on 16 vCPUs (AMD EPYC, Intel Xeon).", "r²SCAN+rVV10 elastic constants in VASP, 6 runs (99 to 102 atoms): 603 to 1,334 s each on 16 vCPUs (AMD EPYC, Intel Xeon).", "HSE06 levels in VASP, 4 runs (99 to 102 atoms): 114 to 205 s each on 16 vCPUs (AMD EPYC).", "r²SCAN optical spectrum in VASP, 4 runs (99 to 102 atoms): 380 to 662 s each on 16 vCPUs (AMD EPYC, Intel Xeon)."]}